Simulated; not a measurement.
{"formula": "CsCr(AsO4)2", "space_group": "C2/m", "property": "magnetic ground state among collinear orders", "method": {"name": "r²SCAN+U (U = 1 eV on Cr)", "program": "dft", "known_error": "On oxides and halides with a U in our tests, it told rightly whether a magnet has a net moment or is an antiferromagnet in 158 of 184, missed measured ordered moments by 0.3 μB on average, and gave an order to 10 of 11 that really have none. Its competing phases and elements may have used any of our builds. Put on one zero, their energies agreed within 0.13 meV per atom in nine of ten, but about one magnetic run in fifty ended in another state."}, "notes": ["The moments are spins alone, and a site's is that within a sphere whose radius is about 0.4 of its atom's shortest bond.", "A label such as O1 counts that element's sites, in the structure's order."], "caution": "Some of these results are doubtful; see the notes after them.", "values": {"magnetic_order": "ferromagnetic", "kind_of_order_is_decided_in_this_method": false, "net_moment_μB_per_formula_unit": 1.0, "magnetisation_T": 0.061, "site_moments_μB": {"Cr": 1.19, "O1": -0.07, "O3": -0.05}, "list_of_orders": [{"order": "parallel spins", "energy_meV_per_magnetic_atom": 0}, {"order": "spins opposed in none of the Cr–Cr pairs at 4.88 Å and all at 8.86 Å", "energy_meV_per_magnetic_atom": 0.1}, {"order": "spins opposed in 1/4 of the Cr–Cr pairs at 4.88 Å and none at 8.86 Å", "energy_meV_per_magnetic_atom": 5.6}, {"order": "spins opposed in half of the Cr–Cr pairs at 4.88 Å and none at 8.86 Å", "energy_meV_per_magnetic_atom": 9.6}, {"order": "spins opposed in all of the Cr–Cr pairs at 4.88 Å and none at 8.86 Å", "energy_meV_per_magnetic_atom": 15.5}]}, "structure": {"cell": {"a": 8.196, "b": 5.301, "c": 8.863, "beta": 95.86}, "sites": [["Cs", "2a", 0, 0, 0], ["Cr", "2c", 0, 0, 0.5], ["As", "4i", 0.3738, 0, 0.6748], ["O", "4i", 0.2269, 0, 0.5224], ["O", "4i", 0.3192, 0, 0.8466], ["O", "8j", 0.0015, 0.2455, 0.3499]], "relaxed_in": "r²SCAN+U (U = 1 eV on Cr)", "starting_structure": "a calculated one from the Alexandria database"}, "ground_state": {"method": "r²SCAN+U", "program": "dft", "energy_above_hull_meV_per_atom": 118}, "notes_on_the_results": {"notes": ["By their coarse meshes of k-points, the list's energies can be several meV off.", "The magnetic order is undecided, since the lowest states are too close to rank with confidence. One of them has opposed spins and no net moment, and the values are for another.", "This is the lowest state found from 12 collinear starts. The list's distances and energies, per Cr, are from rougher runs with fewer k-points, on the structure relaxed from parallel spins. With the full k-points, and relaxed only where that promised a gain, the best other state lies 0.1 meV per Cr higher. The list leaves out further states, from +9.6 up.", "The electrons with a U may settle in several states, and this is the lowest that a search found in this cell.", "In our tests on oxides of tetravalent or pentavalent Cr, so narrow a gap in r²SCAN with a U was typically a quarter of HSE06's. So it may be several times too narrow, though the only one that we could set against measurement was too wide."]}}